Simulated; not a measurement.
{"formula": "SrPbO3", "space_group": "Pnma", "property": "the band gap in the modified Becke–Johnson potential, a semilocal stand-in for a hybrid", "method": {"name": "the mBJ potential, starting from the crystal as relaxed in r²SCAN", "program": "VASP 6.6.1", "run_in": "mBJ", "in_general": "Tran and Blaha's potential (2009) is made for gaps. It is self-consistent on the ground state's structure and magnetic order, without spin–orbit coupling. In our tests against measured gaps, it erred by 0.2 eV without bias for 29 common s–p semiconductors, where r²SCAN was 0.55 too low. mBJ averaged 0.7 too low for wide-gap insulators, 0.4 for empty d shells and 1.3 for copper(I). Open d shells can be far off. VASP gives the potential and its levels, and our own scripts find the band edges.", "caveats": ["The authors of mBJ fitted its two parameters to the measured band gaps of 23 solids, and this crystal may have been among them."]}, "values": {"band_gap_in_mBJ_in_eV": 1.08, "excess_of_the_least_direct_gap_over_the_band_gap_in_mBJ_in_eV": 0}, "structure": {"cell": {"a": 6.013, "b": 8.355, "c": 5.876}, "sites": [["Sr", "4c", 0.0491, 0.25, 0.4875], ["Pb", "4a", 0, 0, 0], ["O", "4c", 0.4639, 0.25, 0.597], ["O", "8d", 0.2045, 0.5511, 0.7016]], "relaxed_in": "r²SCAN", "starting_structure": "a measured one from the Crystallography Open Database"}, "notes_on_the_results": {"notes": ["Band gap in mBJ, by VASP, on the structure that r²SCAN gave: 1.08 eV, direct, at Γ.", "The potential's strength c, which follows from the cell's mean of |∇ρ|/ρ, is 1.41. Becke and Johnson's own potential has c = 1.", "Band gap in r²SCAN itself, by our DFT code in the ground state: 1.00 eV, direct, at Γ."]}, "run_times": {"this_calculation": ["VASP, mBJ ground state and band-edge search (20 atoms, 36 k-points): 7.8 min on 16 vCPUs (AMD EPYC)."]}}